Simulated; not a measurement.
{"formula": "Rh2Te", "space_group": "P-62m", "property": "Bader charges", "method": {"name": "r²SCAN, with Bader's analysis of the density", "program": "our DFT code", "known_error": "In our tests on over 100 crystals, our DFT code's and VASP's mean charges of an element differed by 0.01 e in the median, and by about 0.3 e at most, in perchlorates, where our DFT code's match a calculation with all the electrons."}, "notes": ["Sites are numbered by element in the order of the structure's list, and are given only where an element's atoms differ by 0.05 e or more.", "A Bader charge is not an oxidation state: in a salt it's usually smaller, and in an alloy it also counts how the atoms share the space.", "Our own script averages the atoms' charges, and gives any maximum of the density on a bond between two like atoms of a non-metal or metalloid to those atoms.", "Electrons between the atoms, as in an electride, count as an atom's unless the density has a maximum there.", "The values leave out spin–orbit coupling."], "values": {"mean_charges_e": {"Rh": -0.18, "Te": 0.35}, "charges_of_unlike_sites_e": {"Rh1": -0.11, "Rh2": -0.24, "Te1": 0.42, "Te2": 0.32}, "mean_basin_volumes_Å3": {"Rh": 16.2, "Te": 17.6}}, "structure": {"cell": {"a": 6.815, "c": 3.739}, "sites": [["Rh", "3f", 0.3871, 0, 0], ["Rh", "3g", 0.7332, 0, 0.5], ["Te", "1a", 0, 0, 0], ["Te", "2d", "1/3", "2/3", 0.5]], "relaxed_in": "r²SCAN", "starting_structure": "a calculated one from the Alexandria database"}, "ground_state": {"method": "r²SCAN", "program": "our DFT code", "energy_above_hull_meV_per_atom": 82, "magnetic_order": "none"}, "run_times": {"this_property": ["Our DFT code, r²SCAN single point with Bader charges (9 atoms, 832 k-points): 51 s on 4 vCPUs (Intel Xeon)."]}}